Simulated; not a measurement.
{"formula": "Zr3Zn3Al2", "space_group": "Cmcm", "property": "relaxed structure and formation energy", "method": {"name": "r²SCAN", "program": "dft", "known_error": "On alloys and other crystals with few anions or none in our tests, it missed measured formation enthalpies by 0.05 eV per atom and volumes by 1.5% on average. Its competing phases and elements may have used any of our builds. Put on one zero, their energies agreed within 0.13 meV per atom in nine of ten, but about one magnetic run in fifty ended in another state."}, "notes": ["A learned potential took the relaxation's first steps, and DFT finished it. No distortion of lower symmetry was looked for, except any that an order of spins or orbitals brings, so the crystal may be unstable against one.", "The hull is built from a list of measured and predicted phases of these elements, in the same method. Most of those were relaxed by a learned potential and then loosely by DFT, which in a few left the potential's cell as it was.", "In our tests the cohesive energies of 22 transition metals missed by 0.4 eV per atom on average, and a compound carries its elements' errors in proportion.", "The states at the Fermi level are averaged over about 0.1 eV.", "A label such as Zr1 counts that element's sites, in the structure's order.", "The formation energy is relative to ω-Zr (lower in r²SCAN than its usual form), hcp Zn and fcc Al.", "Our list of phases has no other structure of this formula, so none was compared."], "structure": {"cell": {"a": 4.064, "b": 10.345, "c": 13.627}, "sites": [["Zr", "4c", 0, 0.1445, 0.25], ["Zr", "8f", 0, 0.4304, 0.121], ["Zn", "4c", 0, 0.8563, 0.25], ["Zn", "8f", 0, 0.1049, 0.0401], ["Al", "8f", 0, 0.283, 0.596]], "relaxed_in": "r²SCAN", "before_relaxation": {"source": "a calculated one from the Alexandria database", "space_group": "Cmcm", "cell": {"a": 4.103, "b": 10.35, "c": 13.736}, "sites": [["Zr", "4c", 0, 0.146, 0.25], ["Zr", "8f", 0, 0.43, 0.1205], ["Zn", "4c", 0, 0.8605, 0.25], ["Zn", "8f", 0, 0.1068, 0.0395], ["Al", "8f", 0, 0.2836, 0.5989]]}}, "values": {"formation_energy_eV_per_atom": -0.421, "energy_above_hull_meV_per_atom": 52, "cohesive_energy_eV_per_atom": 4.0, "band_gap_eV": 0.0, "states_at_fermi_level_per_eV_per_atom": 0.6, "unenhanced_sommerfeld_coefficient_mJ_per_K2_per_mol_of_atoms": 1.42, "density_g_per_cm3": 6.07, "volume_Å3_per_atom": 17.9, "magnetic_order": "none", "dimensions_of_bonding": 3, "is_polar": false, "nearest_neighbours_Å": {"Zn–Zn": 2.43, "Zn–Al": 2.46, "Zr–Zn": 2.79}, "neighbours": {"Zr1": "5 Zn (2 at 2.89, 1 at 2.98 and 2 at 2.99 Å), 4 Al at 3.02 Å and 6 Zr (2 at 3.44 and 4 at 3.48 Å)", "Zr2": "6 Zn (2 at 2.79, 2 at 2.93 and 2 at 3.01 Å), 4 Al (1 at 2.99, 2 at 3.02 and 1 at 3.33 Å) and 5 Zr at 3.44 to 3.60 Å [1 more Zn at 3.54 Å]", "Zn1": "2 Al at 2.55 Å and 7 Zr (4 at 2.79, 1 at 2.98 and 2 at 2.99 Å)", "Zn2": "1 Zn at 2.43 Å, 3 Al (2 at 2.46 and 1 at 2.61 Å) and 5 Zr (1 at 2.89, 2 at 2.93 and 2 at 3.01 Å)", "Al": "4 Zn (2 at 2.46, 1 at 2.55 and 1 at 2.61 Å) and 6 Zr (1 at 2.99, 4 at 3.02 and 1 at 3.33 Å)"}, "shortest_distances_of_other_pairs_Å": {"Al–Al": 3.38}, "lowest_mixture_of_other_formulas": [{"formula": "ZrZnAl", "space_group": "Imma", "share_of_atoms": 0.525, "formation_energy_eV_per_atom": -0.517, "structure_is_by_analogy": true}, {"formula": "ZrZn2", "space_group": "Fd-3m", "share_of_atoms": 0.3, "formation_energy_eV_per_atom": -0.374, "structure_is_from": "the Materials Project"}, {"formula": "Zr4Al3", "space_group": "P6/mmm", "share_of_atoms": 0.175, "formation_energy_eV_per_atom": -0.512, "structure_is_from": "the Materials Project"}], "energy_above_that_mixture_meV_per_atom": 52}, "notes_on_the_results": {"notes": ["No lower state came from starting with parallel or opposed spins. The first, coarse run had moments, which died in the relaxation."]}, "run_times": {"relaxation_and_ground_state": ["The learned potential PET-MAD, first guess at the structure, which DFT may not use (16 atoms): 14 s on 4 vCPUs (Intel Xeon).", "r²SCAN single point, 2 runs (16 atoms): 23 s (40 k-points, spin-polarised) and 25 s (180 k-points, light settings) on 4 vCPUs (Intel Xeon).", "r²SCAN single point, 9 runs: from 10 s (16 atoms, 300 k-points) to 35 s (32 atoms, 90 k-points, spin-polarised, light settings) on 16 vCPUs (AMD EPYC), summing to 3.1 min.", "r²SCAN relaxation, 2 runs (16 atoms, 180 k-points, spin-polarised, 7 steps): 31 to 40 s each on 16 vCPUs (AMD EPYC).", "r²SCAN single point with band energies (16 atoms, 160 k-points, bands at 169 k-points): 18 s on 16 vCPUs (AMD EPYC).", "Together these used 78 vCPU-minutes."]}}